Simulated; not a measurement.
{"formula": "HfZrMoRh", "space_group": "P4mm", "property": "plasma frequency and Fermi velocity", "method": {"name": "r²SCAN", "program": "The DFT code and BoltzTraP2 26.3.1", "known_error": "In our tests on 28 metals, its plasma frequencies missed the measured ones by 13% in the median and were mostly too high, most of all in the magnets Fe and FeSn, at 1.7 and 2.6 times the measured."}, "notes": ["BoltzTraP2 interpolated the bands from 660 irreducible k-points. The sums over the Fermi surface are at 300 K, without spin–orbit coupling. The plasma frequency is Drude's, unscreened. All electrons are taken to have one mean free path λ, which isn't calculated. Correlations that make electrons heavier are left out."], "structure": {"cell": {"a": 3.29, "c": 6.593}, "sites": [["Hf", "1a", 0, 0, 0], ["Zr", "1a", 0, 0, 0.4984], ["Mo", "1b", 0.5, 0.5, 0.2484], ["Rh", "1b", 0.5, 0.5, 0.7528]], "relaxed_in": "r²SCAN", "starting_structure": "a calculated one from the Alexandria database"}, "values": {"plasma_frequency_eV": 4.38, "rms_fermi_velocity_1e5_m_per_s": 4.0, "resistivity_times_mean_free_path_1e-16_ohm_m2": 11.8, "lowest_plasma_frequency_eV": 4.1, "highest_plasma_frequency_eV": 4.52, "resistivity_times_mean_free_path_along_best_axis_1e-16_ohm_m2": 10.9, "resistivity_times_mean_free_path_along_worst_axis_1e-16_ohm_m2": 14.1}, "ground_state": {"method": "r²SCAN", "program": "dft", "energy_above_hull_meV_per_atom": 37, "magnetic_order": "none"}, "notes_on_the_results": {"notes": ["The plasma frequency is 4.52 eV in the ab plane and 4.10 along c, with a root mean square of 4.38. On their own k-mesh, these sums have 0.82 states per eV and atom at the Fermi level.", "The resistivity times λ is 10.9 × 10⁻¹⁶ Ω m² in the ab plane and 14.1 along c, with a harmonic mean of 11.8."]}, "run_times": {"this_property": ["r²SCAN single point with band energies, 5 runs (4 atoms, 576 k-points): from 14 s (bands at 108 k-points) to 46 s (bands at 660 k-points) on 4 vCPUs (Intel Xeon), summing to 2.5 min.", "BoltzTraP2, band interpolation and Boltzmann transport, 3 runs (4 atoms): from 5 s (4 bands, 108 irreducible k-points) to 9 s (5 bands, 660 irreducible k-points) on 4 vCPUs (AMD EPYC), summing to 19 s.", "Together these used 11 vCPU-minutes."]}}